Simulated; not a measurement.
{"formula": "LiMn2(P2O7)2", "space_group": "P1", "property": "magnetic ground state among collinear orders", "method": {"name": "r²SCAN+U (U = 1.7 eV on Mn)", "program": "dft", "known_error": "On oxides and halides with a U in our tests, it told rightly whether a magnet has a net moment or is an antiferromagnet in 158 of 184, missed measured ordered moments by 0.3 μB on average, and gave an order to 10 of 11 that really have none. Its competing phases and elements may have used any of our builds. Put on one zero, their energies agreed within 0.13 meV per atom in nine of ten, but about one magnetic run in fifty ended in another state."}, "notes": ["The moments are spins alone, and a site's is that within a sphere whose radius is about 0.4 of its atom's shortest bond.", "A label such as Mn1 counts that element's sites, in the structure's order.", "In our tests on oxides, the gap in r²SCAN with a U missed measured ones by 0.5 eV on average, and was about as often too wide as too narrow."], "caution": "Some of these results are doubtful; see the notes after them.", "values": {"magnetic_order": "ferromagnetic", "kind_of_order_is_decided_in_this_method": false, "net_moment_μB_per_formula_unit": 7.0, "magnetisation_T": 0.33, "site_moments_μB": {"Mn1": 2.65, "Mn2": 3.23, "O2": -0.05, "O4": 0.04, "O5": 0.04, "O11": 0.03, "O12": -0.05}, "list_of_orders": [{"order": "spins opposed in none of the Mn1–Mn2 pairs at 3.26 Å, all of the Mn1–Mn1 pairs at 4.92 Å, none of the Mn1–Mn2 pairs at 5.02 Å and all at 6.36 Å", "energy_meV_per_magnetic_atom": 0.0}, {"order": "parallel spins", "energy_meV_per_magnetic_atom": 0}, {"order": "spins opposed in none of the Mn1–Mn2 pairs at 3.26 Å, all of the Mn1–Mn1 pairs at 4.92 Å, none of the Mn1–Mn2 pairs at 5.02 Å and none at 6.36 Å", "energy_meV_per_magnetic_atom": 0.1}, {"order": "spins opposed in all of the Mn1–Mn2 pairs at 3.26 Å, none of the Mn1–Mn1 pairs at 4.92 Å, all of the Mn1–Mn2 pairs at 5.02 Å and none at 6.36 Å", "energy_meV_per_magnetic_atom": 16.4}]}, "structure": {"cell": {"a": 4.922, "b": 6.238, "c": 8.85, "alpha": 102.89, "beta": 101.19, "gamma": 103.38}, "sites": [["Li", "1a", 0.0208, 0.0052, 0.0056], ["Mn", "1a", 0.4567, 0.4245, 0.3364], ["Mn", "1a", 0.8782, 0.898, 0.5985], ["P", "1a", 0.0323, 0.4227, 0.5882], ["P", "1a", 0.288, 0.8865, 0.3326], ["P", "1a", 0.423, 0.837, 0.8219], ["P", "1a", 0.913, 0.467, 0.1061], ["O", "1a", 0.0807, 0.7422, 0.1599], ["O", "1a", 0.1608, 0.3509, 0.1468], ["O", "1a", 0.1211, 0.9118, 0.4561], ["O", "1a", 0.199, 0.3976, 0.4614], ["O", "1a", 0.1753, 0.9476, 0.8159], ["O", "1a", 0.2449, 0.5623, 0.7551], ["O", "1a", 0.4437, 0.1096, 0.3061], ["O", "1a", 0.5069, 0.7485, 0.3672], ["O", "1a", 0.6185, 0.8802, 0.982], ["O", "1a", 0.5709, 0.8765, 0.6903], ["O", "1a", 0.7359, 0.4412, 0.2268], ["O", "1a", 0.7751, 0.3875, 0.934], ["O", "1a", 0.8037, 0.5522, 0.5435], ["O", "1a", 0.8682, 0.1997, 0.6053]], "relaxed_in": "r²SCAN+U (U = 1.7 eV on Mn)", "starting_structure": "a calculated one from the Materials Project"}, "ground_state": {"method": "r²SCAN+U", "program": "dft", "energy_above_hull_meV_per_atom": 78}, "notes_on_the_results": {"notes": ["By their coarse meshes of k-points, the list's energies can be several meV off.", "The crystal's relaxation moved far from the starting structure.", "The magnetic order is undecided, since the lowest states are too close to rank with confidence. One of them has opposed spins and no net moment, and the values are for another.", "This is the lowest state found from 22 collinear starts. The list's distances and energies, per Mn, are from rougher runs with fewer k-points, on the structure relaxed from parallel spins. With the full k-points, and relaxed only where that promised a gain, the best other state lies within 0.1 meV per Mn of it. The gap depends on the order: in r²SCAN+U and on the same k-points, another state, with opposed spins and no net moment, has a gap that is 0.13 eV wider. In the rougher runs, an opposed order at +3.3 meV per Mn has a gap in r²SCAN+U that is 0.35 eV wider than parallel spins'. The list leaves out further states, from +0.1 up.", "The electrons with a U may settle in several states, and this is the lowest that a search found in this cell."]}}